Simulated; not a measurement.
{"formula": "Au6Zn2Ga", "space_group": "C2/m", "property": "plasma frequency and Fermi velocity", "method": {"name": "r²SCAN", "program": "The DFT code and BoltzTraP2 26.3.1", "known_error": "In our tests on 28 metals, its plasma frequencies missed the measured ones by 13% in the median and were mostly too high, most of all in the magnets Fe and FeSn, at 1.7 and 2.6 times the measured."}, "notes": ["BoltzTraP2 interpolated the bands from 2896 irreducible k-points. The sums over the Fermi surface are at 300 K, without spin–orbit coupling. The plasma frequency is Drude's, unscreened. All electrons are taken to have one mean free path λ, which isn't calculated. Correlations that make electrons heavier are left out."], "caution": "The crystal's structure or ground state is in some doubt; see the notes after the results.", "values": {"plasma_frequency_eV": 7.24, "rms_fermi_velocity_1e5_m_per_s": 10.9, "resistivity_times_mean_free_path_1e-16_ohm_m2": 10.7, "lowest_plasma_frequency_eV": 6.95, "highest_plasma_frequency_eV": 7.54, "resistivity_times_mean_free_path_along_best_axis_1e-16_ohm_m2": 9.86, "resistivity_times_mean_free_path_along_worst_axis_1e-16_ohm_m2": 11.7}, "structure": {"cell": {"a": 9.109, "b": 4.06, "c": 8.364, "beta": 103.41}, "sites": [["Au", "4i", 0.0174, 0, 0.3157], ["Au", "4i", 0.3396, 0, 0.4363], ["Au", "4i", 0.3495, 0, 0.0851], ["Zn", "4i", 0.3013, 0, 0.7529], ["Ga", "2a", 0, 0, 0]], "relaxed_in": "r²SCAN", "starting_structure": "a calculated one from the Alexandria database"}, "ground_state": {"method": "r²SCAN", "program": "dft", "energy_above_hull_meV_per_atom": 46, "magnetic_order": "none"}, "notes_on_the_results": {"notes": ["The plasma frequency is 7.54 eV at 13° from a, 7.21 along b and 6.95 at 13° from the normal to the ab plane, with a root mean square of 7.24. On their own k-mesh, these sums have 0.28 states per eV and atom at the Fermi level.", "The resistivity times λ is 9.86 × 10⁻¹⁶ Ω m² at 2° from a, 10.8 along b and 11.7 at 2° from the normal to the ab plane, with a harmonic mean of 10.7.", "The remaining notes are on the crystal's structure and ground state.", "Another structure of this formula, one from Alexandria in space group C2/c, lies 13 meV per atom below the crystal."]}, "run_times": {"this_property": ["r²SCAN single point with band energies, 9 runs (9 atoms, 300 k-points): from 14 s (bands at 320 k-points) to 63 s (bands at 966 k-points) on 16 vCPUs, summing to 3.7 min.", "BoltzTraP2, band interpolation and Boltzmann transport, 4 runs (9 atoms, 6 bands): from 15 s (390 irreducible k-points) to 76 s (2,896 irreducible k-points) on 4 vCPUs (AMD EPYC), summing to 2.0 min.", "Together these used 67 vCPU-minutes."]}}